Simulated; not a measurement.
{"formula": "C12H6N4", "space_group": "C2/c", "property": "refractive index and optical absorption", "method": {"name": "r²SCAN+rVV10 by independent particles, moved to HSE06's gap, without excitons, local fields, phonons or spin–orbit coupling", "program": "dft", "known_error": "In our tests on three crystals of molecules or rare-gas atoms the refractive index was 6 to 9% too high, partly because their relaxed cells are denser than the measured ones."}, "notes": ["Local fields, which are strong in a molecule or a molecular ion, would lower the index most along its bonds, and can halve the birefringence.", "The onsets rest on HSE06's gap, which is too narrow in such crystals, and leave out excitons, which lower a real edge and so take back much of that error, or reverse it. In our two tests, that gap lay 0.3 and 0.4 eV above the measured edge of absorption.", "Coordinates of k are in the reciprocal axes of the conventional cell.", "The remaining notes are on the crystal's structure and ground state.", "In a crystal of molecules, the gap in r²SCAN+rVV10 was typically 35 to 45% narrower than by G₀W₀ in our tests."], "values": {"refractive_index_at_long_wavelengths": 1.76, "electronic_permittivity": 3.09, "refractive_index_at_589_nm": 1.79, "refractive_index_at_589_nm_by_polarisation": {"at 25° from c": 1.59, "at 35° from a": 1.86, "along b": 1.91}, "birefringence_at_long_wavelengths": 0.301, "birefringence_at_589_nm": 0.327, "abbe_number": 31, "onset_of_direct_absorption_at_1_per_μm_eV": 5.38, "onset_above_band_gap_eV": 0.34, "onset_of_direct_absorption_at_10_per_μm_eV": 5.46, "direct_absorption_at_589_nm_per_μm": 0, "efficiency_of_an_ideal_solar_cell_0.5_μm_thick_by_direct_absorption_percent": 0.0}, "structure": {"cell": {"a": 17.972, "b": 7.2, "c": 7.303, "beta": 99.64}, "sites": [["C", "8f", 0.0002, 0.1926, 0.4959], ["C", "8f", 0.0643, 0.0959, 0.0802], ["C", "8f", 0.0647, 0.0971, 0.5762], ["C", "8f", 0.1201, 0.3782, 0.7441], ["C", "8f", 0.1364, 0.2061, 0.6523], ["C", "8f", 0.1902, 0.0951, 0.7793], ["H", "8f", 0, 0.3426, 0.49], ["H", "8f", 0.1136, 0.1734, 0.1438], ["H", "8f", 0.1647, 0.2479, 0.5362], ["N", "8f", 0.1065, 0.4859, 0.3147], ["N", "8f", 0.2311, -0.0012, 0.3765]], "relaxed_in": "r²SCAN+rVV10", "starting_structure": "a measured one from the Crystallography Open Database"}, "ground_state": {"method": "r²SCAN+rVV10", "program": "dft", "energy_above_hull_meV_per_atom": 369, "magnetic_order": "none"}, "notes_on_the_results": {"notes": ["Every transition is moved up by 0.77 eV, which makes the least direct gap 5.05 eV, as in HSE06. That is also its band gap, to within 0.02 eV.", "The transition across r²SCAN+rVV10's least direct gap, at the zone-boundary point k = (1, 0, 0), is weak: its Kane energy 2|p|²/m is 0.04 eV, as a mean over polarisations. The first transition at that point whose mean Kane energy is 1 eV or more lies 0.54 eV higher.", "Direct absorption that is under 1 per μm, but can still matter in a thick piece, begins at the least direct gap of 5.05 eV.", "Some polarisation reaches 1 per μm at 5.19 eV, and at 5.55 eV all of them do, a spread of 0.36 eV. The first polarisation lies at 45° from a and the last at 30° from c, 85° apart. In between, the strongest absorption falls back to 0.95 per μm, at 5.32 eV.", "Up to 12 eV, the mean ε₂, smoothed by 0.1 eV, has peaks of 7.6 at 6.1 eV and 4.5 at 8.6 eV.", "The remaining notes are on the crystal's structure and ground state.", "Its volume ends 7% smaller than in the measured structure from which it began. The calculation leaves out thermal and zero-point expansion."]}, "run_times": {"this_property": ["HSE06 single point with band energies (44 atoms, 15 k-points, bands at 6 k-points): 33 s on 16 vCPUs (Intel Xeon).", "r²SCAN+rVV10 single point with independent-particle optics (44 atoms, 48 k-points, 24-point k-mesh for the optics, 185 bands, k·p interpolation between the k-points): 54 s on 16 vCPUs (Intel Xeon).", "r²SCAN+rVV10 single point with independent-particle optics (44 atoms, 48 k-points, 1 k-point for the optics, 68 empty bands): 12 s on 16 vCPUs (AMD EPYC).", "Together these used 26 vCPU-minutes."]}}